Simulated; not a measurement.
{"formula": "Sr2Ta2O7", "space_group": "C2/m", "property": "dielectric response", "method": {"name": "r²SCAN perturbation theory, at 0 K", "program": "dft", "known_error": "In our tests against measurements, in r²SCAN, electronic permittivities under 5, in transition metals' compounds, were typically 10% off (4 crystals), and static ones under 20 were 4% off (85, mostly measured at room temperature)."}, "notes": ["The indices and the reflectance, at normal incidence, hold well below the gap and above the vibrations, and the polarisability is by Clausius and Mossotti's relation. A single permittivity is a mean over directions, and the single index and the reflectance follow from the mean electronic permittivity. The principal indices are listed lowest first, and the birefringence is their spread.", "Tensors have x along a and y in the plane of a and b, and a Born tensor is that of the atom at its site's listed position, with a row for each direction of the field. An element's sites are numbered in the structure's order.", "The listed frequencies are harmonic, at Γ and transverse, with each degenerate set given once. Stability away from Γ wasn't calculated.", "The values leave out spin–orbit coupling.", "The remaining notes are on the crystal's structure and ground state.", "In a wide-gap oxide of Ti, V, Nb, Ta, Mo or W, the gap in r²SCAN is typically 0 to 15% below the measured edge of absorption, by our tests."], "caution": "The crystal's structure or ground state is in some doubt; see the notes after the results.", "structure": {"cell": {"a": 6.824, "b": 10.348, "c": 5.676, "beta": 101.97}, "sites": [["Sr", "4g", 0, 0.3138, 0], ["Ta", "4i", 0.2509, 0, 0.3928], ["O", "2c", 0, 0, 0.5], ["O", "4i", 0.4347, 0, 0.6979], ["O", "8j", 0.2231, 0.1491, 0.213]], "relaxed_in": "r²SCAN", "starting_structure": "a calculated one from the Alexandria database"}, "values": {"static_permittivity": 9.66, "electronic_permittivity": 3.09, "ionic_permittivity": 6.57, "refractive_index": 1.76, "principal_refractive_indices": [1.729, 1.734, 1.808], "birefringence": 0.078, "reflectance_below_the_gap": 0.075, "electronic_polarisability_Å3_per_formula_unit": 19.2, "static_permittivity_tensor": [[15.7, 0, -1.62], [0, 6.38, 0], [-1.62, 0, 6.94]], "electronic_permittivity_tensor": [[3.26, 0, -0.04], [0, 3.01, 0], [-0.04, 0, 3.0]], "born_charges_e": [{"site": "Sr", "mean": 2.61, "tensor": [[2.36, 0, -0.05], [0, 2.77, 0], [-0.17, 0, 2.7]]}, {"site": "Ta", "mean": 4.69, "tensor": [[6.13, 0, -0.29], [0, 3.92, 0], [-0.1, 0, 4.02]]}, {"site": "O1", "mean": -2.52, "tensor": [[-5.61, 0, 1.51], [0, -0.71, 0], [1.42, 0, -1.23]]}, {"site": "O2", "mean": -2.12, "tensor": [[-2.6, 0, -0.74], [0, -1.08, 0], [-0.58, 0, -2.67]]}, {"site": "O3", "mean": -1.96, "tensor": [[-1.54, 0.09, 0.16], [0.12, -2.63, 1.25], [0.07, 1.31, -1.71]]}], "infrared_active_frequencies_cm-1": [112, 142, 155, 155, 199, 221, 250, 276, 340, 381, 446, 621, 698, 726, 889], "permittivity_that_each_adds": [0.78, 0.37, 1.09, 0.19, 1.25, 0.12, 0.37, 0.97, 0.07, 0.18, 0.02, 0.4, 0.37, 0.36, 0.03], "other_optical_frequencies_cm-1": [75, 113, 127, 162, 170, 210, 227, 281, 286, 338, 365, 447, 671, 740, 855], "highest_polar_longitudinal_frequency_cm-1": 918}, "ground_state": {"method": "r²SCAN", "program": "dft", "energy_above_hull_meV_per_atom": 109, "magnetic_order": "none"}, "notes_on_the_results": {"notes": ["Of the 6.57 that the ions add to the mean permittivity, 1.25 comes from the vibration at 199 cm⁻¹ (kinetic energy 57% O and 37% Sr), 1.09 from that at 155 cm⁻¹ (45% O, 39% Sr and 16% Ta) and 0.97 from that at 276 cm⁻¹ (83% O and 10% Sr). The lowest vibration that adds 0.1 or more is at 112 cm⁻¹ (55% Sr and 37% Ta), and adds 0.78. The polar vibrations' mean frequency, weighted by what each adds and taken over inverse squares, is 186 cm⁻¹.", "The lowest optical vibration's kinetic energy is 50% Ta and 45% O, and the highest one's 100% O.", "The structure's symmetry forbids piezoelectricity.", "The remaining notes are on the crystal's structure and ground state.", "The crystal lies 109 meV per atom above another structure of this formula, one from the Materials Project in space group Cmc2_1."]}, "run_times": {"this_property": ["r²SCAN DFPT Γ-point phonons, permittivity and Born charges with their ground state (11 atoms, 48 k-points, further k-points of its own for the field's response): 22 s on 16 vCPUs (AMD EPYC)."]}}